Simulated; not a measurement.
{"formula": "CoCr(BO3)2", "space_group": "R-3", "property": "altermagnetism and spin splitting", "method": {"name": "r²SCAN+U (U = 2.3 eV on Co and 1 eV on Cr)", "program": "dft", "known_error": "Its classing of a given order agreed with a second analysis for all 137 antiferromagnets in our tests, so it is as sure as the calculated order and structure."}, "notes": ["The remaining notes are on the crystal's structure and ground state.", "In our tests on oxides, the gap in r²SCAN with a U missed measured ones by 0.5 eV on average, and was about as often too wide as too narrow.", "r²SCAN+U can choose the wrong magnetic order, or give one to a crystal that really has none."], "values": {"is_altermagnet": false, "largest_spin_moment_within_a_sphere_μB": 2.46}, "structure": {"cell": {"a": 4.525, "c": 14.041}, "sites": [["Co", "3a", 0, 0, 0], ["Cr", "3b", 0, 0, 0.5], ["B", "6c", 0, 0, 0.2535], ["O", "18f", 0.0059, 0.3067, 0.748]], "relaxed_in": "r²SCAN+U (U = 2.3 eV on Co and 1 eV on Cr)", "starting_structure": "a calculated one from the Open Quantum Materials Database"}, "ground_state": {"method": "r²SCAN+U", "program": "dft", "energy_above_hull_meV_per_atom": 30, "magnetic_order": "antiferromagnetic"}, "notes_on_the_results": {"notes": ["In the calculated order, spins are opposed in 2/3 of the Cr–Cr pairs at 4.52 Å and in 2/3 at 5.36 Å. The real crystal's pattern can be another.", "It isn't an altermagnet, since a translation takes one spin's atoms to the other's, which makes the two spins' bands the same at every k-point. None of the orders that were searched is one."]}}